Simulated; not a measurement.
{"formula": "Ti6IrSn", "space_group": "Pm-3", "property": "orbital make-up of the electronic states", "method": {"name": "r²SCAN, with Löwdin's projections of the states", "program": "our DFT code", "known_error": "In our tests on 61 crystals, our DFT code and VASP agreed within 0.05 eV on a centre and 1 point on a share nine times in ten, but another choice of orbitals often changes a share by 10 to 60% of itself, and typically moves a centre by 0.1 eV, or by 0.3 for an early metal's d and 0.7 for a metal's p."}, "notes": ["Our DFT code projects the states on free atoms' orbitals, made orthogonal by Löwdin's method, and our own script averages over energy, so counts and shares are approximate.", "A shell's centre is the mean energy of the middle 80% of its filled states, over all its element's atoms, and its marks are the means around their 10% and 90% points. Its count includes its share of the bonds, so a formally empty shell has one too.", "Energies are from the Fermi level, and states are counted down to −12 eV, or −17 for Ti 3d, Sn 5s and Sn 5p. A shell may have gaps between its marks, so its centre is a mean and needn't be a level. Weight in a distant band can pull a mark far out, and the centre too.", "Densities of states are of both spins, and are converged to about 5%, except beside narrow peaks and in dips. Those at the Fermi level are averaged over about 0.1 eV, so beside a steep edge they take in its tail.", "The rest of the states lies in shells that aren't named, such as most elements' outer s, or in no orbital, as between the atoms. Most metals' empty p shells aren't projected on, so their neighbours' counts and shares take in part of that weight.", "These states are calculated without spin–orbit coupling, which would split Ir 5d and Sn 5p."], "caution": "The crystal's structure or ground state is in some doubt; see the notes after the results.", "structure": {"cell": {"a": 5.106}, "sites": [["Ti", "6f", 0.2367, 0, 0.5], ["Ir", "1a", 0, 0, 0], ["Sn", "1b", 0.5, 0.5, 0.5]], "relaxed_in": "r²SCAN", "starting_structure": "a calculated one from the Open Quantum Materials Database"}, "values": {"filled_shells": {"Ti 3d": {"electrons_per_atom": 3.0, "centre_eV": -1.27, "lower_mark_eV": -3.6, "upper_mark_eV": -0.2}, "Ir 5d": {"electrons_per_atom": 7.9, "centre_eV": -3.0, "lower_mark_eV": -3.7, "upper_mark_eV": -1.5}, "Sn 5s": {"electrons_per_atom": 1.3, "centre_eV": -8.41, "lower_mark_eV": -9.0, "upper_mark_eV": -5.2}, "Sn 5p": {"electrons_per_atom": 3.3, "centre_eV": -3.16, "lower_mark_eV": -4.7, "upper_mark_eV": -1.4}}, "states_at_the_fermi_level_per_eV_per_atom": 1.08, "mean_states_per_eV_per_atom_in_ranges_from_the_fermi_level": {"−1.5 to 0 eV": 1.28, "−0.3 to 0 eV": 1.23, "0 to 0.3 eV": 0.94, "0 to 1.5 eV": 0.99}, "shares_at_the_fermi_level_percent": {"Ti 3d": 86, "Ir 5d": 4, "Sn 5p": 2, "the rest": 9}, "states_at_the_fermi_level_per_eV_per_atom_of_its_element": {"Ti 3d": 1.23, "Ir 5d": 0.3, "Sn 5s": 0.013, "Sn 5p": 0.15}}, "ground_state": {"method": "r²SCAN", "program": "our DFT code", "energy_above_hull_meV_per_atom": 36, "magnetic_order": "antiferromagnetic", "kind_of_order_is_decided_in_this_method": false}, "notes_on_the_results": {"notes": ["Within 1.5 eV of the Fermi level the density of states, per eV and atom and averaged over about 0.1 eV, is highest (1.96) at −0.45 eV. It stays above half of that from −0.93 to +0.18 eV. Within 1.5 eV of the Fermi level it is lowest (0.56) at +0.30 eV.", "The remaining notes are on the crystal's structure and ground state.", "The magnetic order is undecided, since the lowest states are too close to rank with confidence. DFT often gives a metal weak moments that the real one lacks, so this one's may not be real."]}, "run_times": {"this_property": ["Our DFT code, r²SCAN single point with density of states (16 atoms, 6×6×6 k-mesh, 11×11×11 k-mesh for the density of states, spin-polarised): 75 s on 16 vCPUs (AMD EPYC)."]}}